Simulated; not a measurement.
{"formula": "KBiCrCl6", "space_group": "C2/c", "property": "band gap", "method": {"name": "HSE06, without phonons or spin–orbit coupling, but for the values that name the coupling", "program": "dft", "known_error": "In our tests on 44 magnetic insulators of 3d metals, HSE06 missed the measured gap, mostly an edge of absorption, by 0.7 eV on average, and was usually too wide."}, "notes": ["The least direct gap is taken within one spin.", "HSE06's band edges were sought on its k-mesh, at points where the ground state's bands lie at or near their edges, and where its own levels pointed to a narrower gap. So a place that symmetry doesn't fix is usually taken from those bands, and is only rough.", "Excitations within a partly filled d shell can absorb light far below this gap.", "That is with the moments along c, and is only an estimate, since a magnet's band edges may be other states in the two methods.", "Coordinates of k are in the reciprocal axes of the conventional cell.", "The remaining notes are on the crystal's structure and ground state.", "r²SCAN+U+rVV10 can choose the wrong magnetic order, or give one to a crystal that really has none.", "With a U, an order of the d orbitals can distort a crystal far more than it really does."], "caution": "The crystal's structure or ground state is in some doubt; see the notes after the results.", "structure": {"cell": {"a": 6.935, "b": 11.648, "c": 13.089, "beta": 92.31}, "sites": [["K", "4a", 0, 0, 0], ["Bi", "4e", 0, 0.3344, 0.25], ["Cr", "4e", 0, 0.671, 0.25], ["Cl", "8f", 0.1272, 0.4751, 0.8643], ["Cl", "8f", 0.1662, 0.184, 0.8549], ["Cl", "8f", 0.1829, 0.1874, 0.3713]], "relaxed_in": "r²SCAN+U+rVV10 (U = 1 eV on Cr)", "starting_structure": "a calculated one from the Alexandria database"}, "values": {"band_gap_eV": 3.14, "gap_type": "indirect", "valence_top_at": "Γ", "conduction_bottom_at": "near k = (0, 0.67, 0)", "least_direct_gap_eV": 3.17, "least_direct_gap_at": "near k = (0, 0.67, 0)", "band_gap_with_spin_orbit_eV": 2.94, "sizes_of_the_largest_moments_within_atomic_spheres_μB": {"Cr": 3.47}}, "ground_state": {"method": "r²SCAN+U+rVV10", "program": "dft", "energy_above_hull_meV_per_atom": 46, "band_gap_eV": 1.55, "band_gap_with_spin_orbit_eV": 1.35, "magnetic_order": "ferromagnetic", "kind_of_order_is_decided_in_this_method": false}, "notes_on_the_results": {"notes": ["Both edges belong to the majority spin.", "The gap with spin–orbit coupling is HSE06's, less the 0.20 eV that the coupling takes from the gap in r²SCAN+U+rVV10 on this structure.", "The remaining notes are on the crystal's structure and ground state.", "The crystal's relaxation began in space group P-31c with 18 atoms in the primitive cell, and didn't keep that symmetry.", "The magnetic order is undecided, since the lowest states are too close to rank with confidence.", "The gap depends on the order: in r²SCAN+U+rVV10 and on the same k-points, another state, with opposed spins and no net moment, has a gap that is 0.09 eV wider."]}, "run_times": {"this_property": ["HSE06 single point with band energies (18 atoms, 18 k-points, bands at 4 k-points, spin-polarised): 23 s on 16 vCPUs (AMD EPYC)."]}}